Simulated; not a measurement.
{"formula": "EuIrP", "space_group": "P2_13", "property": "orbital make-up of the electronic states", "method": {"name": "r²SCAN, with Löwdin's projections of the states", "program": "our DFT code", "known_error": "In our tests on 61 crystals, our DFT code and VASP agreed within 0.05 eV on a centre and 1 point on a share nine times in ten, but another choice of orbitals often changes a share by 10 to 60% of itself, and typically moves a centre by 0.1 eV, or by 0.3 for an early metal's d and 0.7 for a metal's p."}, "notes": ["Our DFT code projects the states on free atoms' orbitals, made orthogonal by Löwdin's method, and our own script averages over energy, so counts and shares are approximate.", "A shell's centre is the mean energy of the middle 80% of its filled states, over all its element's atoms, and its marks are the means around their 10% and 90% points. Its count includes its share of the bonds, so a formally empty shell has one too.", "Energies are from the Fermi level, and states are counted down to −12 eV, or −17 for Eu 5d and P 3p. A shell may have gaps between its marks, so its centre is a mean and needn't be a level. Weight in a distant band can pull a mark far out, and the centre too.", "Densities of states are of both spins, and are converged to about 5%, except beside narrow peaks and in dips. Those at the Fermi level are averaged over about 0.1 eV, so beside a steep edge they take in its tail.", "The rest of the states lies in shells that aren't named, such as most elements' outer s, or in no orbital, as between the atoms. Most metals' empty p shells aren't projected on, so their neighbours' counts and shares take in part of that weight.", "The d shell of Eu is wide enough to take in part of the neighbours' states, so its weight in the filled states and at the Fermi level can be too high.", "These states are calculated without spin–orbit coupling, which would split Eu 4f and Ir 5d.", "The remaining notes are on the crystal's structure and ground state.", "r²SCAN puts Eu's filled 4f levels too high, which narrows the gap of a compound of divalent Eu or closes it, and its volume can be 5% too small. It also binds trivalent Eu too weakly, by about 0.6 eV for each Eu atom beyond its usual error, in our test against measurement.", "r²SCAN can choose the wrong magnetic order in a metal."], "caution": "Some of these results are doubtful; see the notes after them.", "values": {"filled_shells": {"Eu 5d": {"electrons_per_atom": 1.7, "centre_eV": null, "lower_mark_eV": null, "upper_mark_eV": -0.6}, "Eu 4f": {"electrons_per_atom": 6.8, "centre_eV": -0.27, "lower_mark_eV": -0.5, "upper_mark_eV": -0.1}, "Ir 5d": {"electrons_per_atom": 8.1, "centre_eV": -3.01, "lower_mark_eV": -5.6, "upper_mark_eV": -1.2}, "P 3p": {"electrons_per_atom": 3.5, "centre_eV": -4.49, "lower_mark_eV": -6.3, "upper_mark_eV": -1.2}}, "states_at_the_fermi_level_per_eV_per_atom": 0.8, "mean_states_per_eV_per_atom_in_ranges_from_the_fermi_level": {"−1.5 to 0 eV": 1.99, "−0.3 to 0 eV": 4.82, "0 to 0.3 eV": 0.29, "0 to 1.5 eV": 0.42}, "shares_at_the_fermi_level_percent": {"Eu 4f": 79, "Ir 5d": 8, "Eu 5d": 6, "P 3p": 4, "the rest": 2}, "states_at_the_fermi_level_per_eV_per_atom_of_its_element": {"Eu 5d": 0.14, "Eu 4f": 1.89, "Ir 5d": 0.2, "P 3p": 0.11}}, "structure": {"cell": {"a": 6.252}, "sites": [["Eu", "4a", 0.1114, 0.1114, 0.1114], ["Ir", "4a", 0.4147, 0.4147, 0.4147], ["P", "4a", 0.8323, 0.8323, 0.8323]], "relaxed_in": "r²SCAN", "starting_structure": "a calculated one from the Materials Project"}, "ground_state": {"method": "r²SCAN", "program": "our DFT code", "energy_above_hull_meV_per_atom": 0, "magnetic_order": "ferromagnetic", "kind_of_order_is_decided_in_this_method": false}, "notes_on_the_results": {"notes": ["Part of Eu 5d lies far down, among the s bands, which pull its lower mark down to −9.5 eV, and can pull its centre too, which comes out at −3.07 eV, so neither is given as a value.", "Averaged over about 0.1 eV, the curve that gives the ranges' means has 1.343 at its own Fermi level, so the figures at the Fermi level depend much on how the states are smeared and sampled.", "Within 1.5 eV of the Fermi level the density of states, per eV and atom and averaged over about 0.1 eV, is highest (7.49) at −0.30 eV. It stays above half of that from −0.42 to −0.12 eV. Within 1.5 eV of the Fermi level it is lowest (0.22) at +0.25 eV.", "The remaining notes are on the crystal's structure and ground state.", "The magnetic order is undecided, since the lowest states are too close to rank with confidence.", "Spin–orbit coupling takes the ground state's density of states at the Fermi level from 0.80 to 1.07 per eV per atom. So large a change may come from a sharp peak, and is then unreliable."]}, "run_times": {"this_property": ["Our DFT code, r²SCAN single point with density of states (12 atoms, 6×6×6 k-mesh, 11×11×11 k-mesh for the density of states, spin-polarised): 79 s on 16 vCPUs (AMD EPYC)."]}}